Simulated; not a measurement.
{"formula": "ScMgZrTi", "space_group": "P4mm", "property": "plasma frequency and Fermi velocity", "method": {"name": "r²SCAN", "program": "The DFT code and BoltzTraP2 26.3.1", "known_error": "In our tests on 28 metals, its plasma frequencies missed the measured ones by 13% in the median and were mostly too high, most of all in the magnets Fe and FeSn, at 1.7 and 2.6 times the measured."}, "notes": ["BoltzTraP2 interpolated the bands from 759 irreducible k-points. The sums over the Fermi surface are at 300 K, without spin–orbit coupling. The plasma frequency is Drude's, unscreened. All electrons are taken to have one mean free path λ, which isn't calculated. Correlations that make electrons heavier are left out.", "These are the figures of the magnetic order that is given, and can change much with that order."], "caution": "The crystal's structure or ground state is in some doubt; see the notes after the results.", "values": {"plasma_frequency_eV": 2.44, "rms_fermi_velocity_1e5_m_per_s": 2.62, "resistivity_times_mean_free_path_1e-16_ohm_m2": 23.6, "lowest_plasma_frequency_eV": 1.94, "highest_plasma_frequency_eV": 2.66, "resistivity_times_mean_free_path_along_best_axis_1e-16_ohm_m2": 19.4, "resistivity_times_mean_free_path_along_worst_axis_1e-16_ohm_m2": 41.9}, "structure": {"cell": {"a": 3.067, "c": 9.315}, "sites": [["Sc", "1a", 0, 0, 0], ["Mg", "1b", 0.5, 0.5, 0.2712], ["Zr", "1a", 0, 0, 0.542], ["Ti", "1b", 0.5, 0.5, 0.7638]], "relaxed_in": "r²SCAN", "starting_structure": "a calculated one from the Alexandria database"}, "ground_state": {"method": "r²SCAN", "program": "dft", "energy_above_hull_meV_per_atom": 66, "magnetic_order": "antiferromagnetic", "kind_of_order_is_decided_in_this_method": false}, "notes_on_the_results": {"notes": ["The plasma frequency is 2.66 eV in the ab plane and 1.94 along c, with a root mean square of 2.44. On their own k-mesh, these sums have 0.73 states per eV and atom at the Fermi level.", "The resistivity times λ is 19.4 × 10⁻¹⁶ Ω m² in the ab plane and 41.9 along c, with a harmonic mean of 23.6.", "The remaining notes are on the crystal's structure and ground state.", "The magnetic order is undecided, since the lowest states are too close to rank with confidence. DFT often gives a metal weak moments that the real one lacks, so this one's may not be real."]}, "run_times": {"this_property": ["r²SCAN single point with band energies, 7 runs (8 atoms, 1,350 k-points, spin-polarised): from 30 s (bands at 63 k-points) to 2.5 min (bands at 759 k-points) on 16 vCPUs, summing to 6.4 min.", "BoltzTraP2, band interpolation and Boltzmann transport, 4 runs (8 atoms, 14 bands): from 5 s (63 irreducible k-points) to 11 s (759 irreducible k-points) on 4 vCPUs (AMD EPYC), summing to 27 s.", "Together these used 1.7 vCPU-hours."]}}